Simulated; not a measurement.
{"formula": "BaMg5In2", "space_group": "Immm", "property": "orbital make-up of the electronic states", "method": {"name": "r²SCAN, with Löwdin's projections of the states", "program": "our DFT code", "known_error": "In our tests on 61 crystals, our DFT code and VASP agreed within 0.05 eV on a centre and 1 point on a share nine times in ten, but another choice of orbitals often changes a share by 10 to 60% of itself, and typically moves a centre by 0.1 eV, or by 0.3 for an early metal's d and 0.7 for a metal's p."}, "notes": ["Our DFT code projects the states on free atoms' orbitals, made orthogonal by Löwdin's method, and our own script averages over energy, so counts and shares are approximate.", "A shell's centre is the mean energy of the middle 80% of its filled states, over all its element's atoms, and its marks are the means around their 10% and 90% points. Its count includes its share of the bonds, so a formally empty shell has one too.", "Energies are from the Fermi level, and states are counted down to −17 eV. A shell may have gaps between its marks, so its centre is a mean and needn't be a level. Weight in a distant band can pull a mark far out, and the centre too.", "Densities of states are of both spins, and are converged to about 5%, except beside narrow peaks and in dips. Those at the Fermi level are averaged over about 0.1 eV, so beside a steep edge they take in its tail.", "The rest of the states lies in shells that aren't named, such as most elements' outer s, or in no orbital, as between the atoms. Most metals' empty p shells aren't projected on, so their neighbours' counts and shares take in part of that weight.", "The empty d shell of Ba is projected on for the shares, and not for the counts.", "The d shell of Ba is wide enough to take in part of the neighbours' states, so its weight at the Fermi level can be too high.", "These states are calculated without spin–orbit coupling, which would split Ba 5p and In 5p."], "structure": {"cell": {"a": 4.661, "b": 8.494, "c": 11.216}, "sites": [["Ba", "2a", 0, 0, 0], ["Mg", "2d", 0.5, 0, 0.5], ["Mg", "8l", 0, 0.1809, 0.3504], ["In", "4j", 0.5, 0, 0.2452]], "relaxed_in": "r²SCAN", "starting_structure": "a calculated one from the Alexandria database"}, "values": {"filled_shells": {"Ba 5p": {"electrons_per_atom": 6.0, "centre_eV": -13.96, "lower_mark_eV": -14.1, "upper_mark_eV": -13.9}, "In 5s": {"electrons_per_atom": 1.7, "centre_eV": -5.6, "lower_mark_eV": -7.0, "upper_mark_eV": -2.3}, "In 5p": {"electrons_per_atom": 3.8, "centre_eV": -1.8, "lower_mark_eV": -4.0, "upper_mark_eV": -0.4}}, "states_at_the_fermi_level_per_eV_per_atom": 0.36, "mean_states_per_eV_per_atom_in_ranges_from_the_fermi_level": {"−1.5 to 0 eV": 0.52, "−0.3 to 0 eV": 0.44, "0 to 0.3 eV": 0.33, "0 to 1.5 eV": 0.33}, "shares_at_the_fermi_level_percent": {"In 5p": 43, "Ba 5d": 20, "In 5s": 2, "the rest": 35}, "states_at_the_fermi_level_per_eV_per_atom_of_its_element": {"Ba 5d": 0.58, "In 5s": 0.031, "In 5p": 0.62}}, "ground_state": {"method": "r²SCAN", "program": "our DFT code", "energy_above_hull_meV_per_atom": 12, "magnetic_order": "none"}, "notes_on_the_results": {"notes": ["Within 1.5 eV of the Fermi level the density of states, per eV and atom and averaged over about 0.1 eV, is highest (0.61) at −1.20 eV. It stays above half of that from −2.73 to +0.47 eV, which reaches beyond those 1.5 eV. Within 1.5 eV of the Fermi level it is lowest (0.24) at +0.95 eV."]}, "run_times": {"this_property": ["Our DFT code, r²SCAN single point with density of states, 2 runs (8 atoms, 9×9×9 k-mesh, 16×16×16 k-mesh for the density of states): 41 to 43 s each on 16 vCPUs (AMD EPYC).", "Of these, the runs added for the analysis of the shells (methods run: r²SCAN) used 11 vCPU-minutes.", "Of these, the runs added for the analysis of the Fermi level (methods run: r²SCAN) used 11 vCPU-minutes.", "A calculation may also rest on runs that weren't added for it."]}}